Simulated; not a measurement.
{"molecule": "GeH3(NEtMe)", "what": "How (ethylmethylamino)germane ionises, takes up an electron and breaks into ions, in the gas", "formula": "C3H11GeN", "ligands": {"NEtMe": "ethylmethylamido"}, "about": "Each species is calculated as one molecule in vacuum, in its lowest form found. Molecules are chosen to fill series, and some have never been made.", "series": ["The ions of Ge(NEtMe)X3, in the gas", "The ions of GeH3X, in the gas", "Ions by the loss of X from Ge(NEtMe)X3, in the gas", "Ions by the loss of H from GeH3X, in the gas", "Ions by the loss of NEtMe from Ge(NEtMe)X3, in the gas", "Ions by the loss of X from GeH3X, in the gas"], "method": {"program": "PySCF 2.15.1, with density fitting. Our own code converges most of its orbitals, by direct minimisation, moves the atoms, and does some of its sums in a faster order.", "structures": "Relaxed in ωB97X-D3(BJ) and def2-TZVP (def2-SVP on C and H past 12 atoms), with core potentials beyond Kr, and with diffuse s and p functions for an anion. Differences of its forces gave the harmonic vibrations. Hirshfeld's charges and spins rest on spherical, spin-restricted Hartree–Fock atoms in their ground configurations, with fractional fillings.", "search": "A neutral's shapes, conformers and spins were searched with the learned potential OrbMol-v2, and then with DFT. Each ion was relaxed in its likely spins, first in def2-SVP, from the neutral's structure, from forms that the potential proposed and, with up to 8 atoms, from stretched and bent ones. It's the lowest form that any start reached, even if its bonds changed. Other isomers weren't searched for, and may lie lower.", "energies": "Differences of single points on those structures, with all electrons and scalar relativity (X2C), in x2c-TZVPPall with diffuse s, p and d functions (on H, x2c-TZVPall with a diffuse s). Each electronic state is the lowest found in ωB97X-D3(BJ), and the other methods start from it. Open shells are unrestricted, and so is a singlet where that was found to lower it. The main method is ωB97M-V, whose VV10 term is added after convergence, and B2GP-PLYP is a double hybrid. Each species has the spin that is lowest in ωB97M-V, unless all three other functionals put another lower. PBE0, and r²SCAN more so, tend to spread a hole or an extra electron too widely, which makes such ions too stable. An anion counts only if it holds its electron, in ωB97M-V and at its own structure, since the energy of one that doesn't depends on the basis.", "CCSD(T)": "On BHandHLYP's determinant of the same state, in x2c-QZVPPall with diffuse s to f functions (on H, x2c-TZVPPall with diffuse s and p). The empty orbitals are cut to the natural ones with fillings over about 10⁻⁴, and MP2 adds the rest. The valence is correlated, with the outer core of groups 1 to 12 and the filled d shell of groups 13 and 14. It isn't extrapolated to a complete basis.", "shared_terms": "Every method's value includes the same spin–orbit shift, from two-component X2C with Boettger's screening, in a split-valence basis, with 30% exact and 70% non-collinear Slater exchange, whose spin part is scaled where a transition metal's spin would otherwise change. In tests that scaling itself lowered a state by up to 0.14 eV (2% of an ionisation energy), and which states had it isn't recorded. The shift can also miss much of a degenerate level's lowering, which matters most in small radicals of heavy metals. Adiabatic values and thresholds are for 0 K, with the same unscaled zero-point energies. Vertical ones have none. An affinity is positive where the anion lies below the neutral.", "neutrals_whose_search_was_refined_in_PBE0-D3(BJ)_in_dft": ["GeH3(NEtMe)", "GeH2(NEtMe)", "GeH3", "NEtMe"]}, "checks_against_measurements": ["On 58 measured vertical ionisation energies of main-group molecules (all closed-shell, and mostly halides, hydrides and organics), ωB97M-V is off by a mean of 0.14 eV (1.3%), which passes the limit of 3% that was set beforehand, as do its trends. It had no case like this one, so this counts as unchecked.", "On 34 measured adiabatic ionisation energies of main-group molecules (mostly small hydrides, halides and alkyls, and none of Ga, In, Sn or Zn), ωB97M-V is off by a mean of 0.16 eV (1.6%), which passes the limit of 3% that was set beforehand, as do its trends. It had no case like this one, so this counts as unchecked.", "On 16 measured thresholds of dissociative ionisation (of halomethanes, three hydrides and three carbonyls), ωB97M-V is off by a mean of 0.25 eV (2.1%), which passes the limit of 3% that was set beforehand, as do its trends. It had no case like this one, so this counts as unchecked.", "Vertical affinities and the other thresholds have no check of their own."], "check_of_the_search": "120 of these molecules, of up to 25 atoms, were drawn at random and calculated again from other starts, with twice the search. Of 63 main-group ones, 59 kept their ionisation energies and adiabatic affinity within 0.05 eV (about 0.5% of an ionisation energy), and in 1 a value changed by over 0.2 eV or only one search found the ion. Of 57 with a transition metal, 54 kept their ionisation energies and adiabatic affinity within 0.05 eV (about 0.5% of an ionisation energy), and in none a value changed by over 0.2 eV or only one search found the ion.", "check_in_a_second_code": "Psi4 1.11 repeated ωB97M-V's single points for 56 small molecules drawn at random, from its own first guess and with no search for the electronic state. Of 99 adiabatic ionisation energies and affinities, 88 agree within 0.02 eV (about 0.2% of an ionisation energy, or 1% of an affinity), and 9 differ by over 0.1 eV. In 8 of those Psi4's total energies are the higher, as they would be if it stopped in a higher state. The median difference is 0.3 meV. ", "ionisation": {"vertical_ionisation_energy": {"eV": {"ωB97M-V": 8.25, "PBE0-D3(BJ)": 8.08, "r²SCAN-D4": 7.99, "B2GP-PLYP-D3(BJ)": 8.24, "CCSD(T)": 8.32}, "agreement": "They agree on its sign, and span 0.33 eV (4% of ωB97M-V's).", "of_which_eV": {"spin–orbit": 0.0}}, "adiabatic_ionisation_energy": {"eV": {"ωB97M-V": 7.61, "PBE0-D3(BJ)": 7.47, "r²SCAN-D4": 7.38, "B2GP-PLYP-D3(BJ)": 7.59, "CCSD(T)": 7.71}, "agreement": "They agree on its sign, and span 0.33 eV (4% of ωB97M-V's).", "of_which_eV": {"zero-point": -0.02, "spin–orbit": 0.0}}, "the_ion's_relaxation_from_the_neutral's_structure_in_ωB97M-V_eV": -0.62, "the_orbital_that_is_emptied_in_ωB97M-V": {"percent_on": {"N 2p": 70, "H 1s": 21, "C 2p": 5}, "rms_radius_Å": 1.6, "without_that_electron_it_is_a": "doublet"}}, "attachment": {"notes": ["At the neutral's structure, GeH3(NEtMe)⁻ isn't bound in these calculations, so no vertical affinity is given.", "No form of GeH3(NEtMe)⁻ was found that holds its electron and lies less than 1 eV above GeH3(NEtMe), in ωB97X-D3(BJ) and without zero-point energy."]}, "breaking": {"a_threshold_is": "The least energy that an electron has to bring, for two parts at rest in their lowest forms. An ion can appear later than that, since no barrier or rate of breaking is calculated, and attachment happens only at the molecule's resonances, which aren't calculated either. A negative threshold means that the step gives out energy. To break a bond into neutrals or an ion pair, an electron usually has to excite the molecule first, which can take several eV more than the energy given. Only the breaks that are listed were calculated, and another, such as one within a ligand or the loss of H2 or HX, may need less.", "breaks": [{"parts": [{"species": "GeH2(NEtMe)", "name": "(ethylmethylamido)dihydridogermanium", "spins": {"GeH2(NEtMe)": "doublet", "GeH2(NEtMe)⁺": "singlet", "GeH2(NEtMe)⁻": "singlet"}, "in_ωB97M-V_eV": {"adiabatic ionisation energy": 6.37, "adiabatic electron affinity": 1.56}}, {"species": "H", "name": "hydrogen atom", "spins": {"H": "doublet", "H⁺": "singlet", "H⁻": "singlet"}, "in_ωB97M-V_eV": {"adiabatic ionisation energy": 13.45, "adiabatic electron affinity": 0.76}}], "thresholds": [{"bond dissociation energy at 0 K": "GeH3(NEtMe) → GeH2(NEtMe) + H", "eV": {"ωB97M-V": 3.33, "PBE0-D3(BJ)": 3.19, "r²SCAN-D4": 3.17, "B2GP-PLYP-D3(BJ)": 3.28, "CCSD(T)": 3.4}, "agreement": "They agree on its sign, and span 0.23 eV (7% of ωB97M-V's).", "of_which_eV": {"zero-point": -0.25, "spin–orbit": 0.0}}, {"dissociative ionisation": "e⁻ + GeH3(NEtMe) → GeH2(NEtMe)⁺ + H + 2 e⁻", "eV": {"ωB97M-V": 9.7, "PBE0-D3(BJ)": 9.6, "r²SCAN-D4": 9.64, "B2GP-PLYP-D3(BJ)": 9.57, "CCSD(T)": 9.69}, "agreement": "They agree on its sign, and span 0.13 eV (1% of ωB97M-V's).", "of_which_eV": {"zero-point": -0.18, "spin–orbit": 0.0}, "dissociation_energy_of_GeH3(NEtMe)⁺_into_these_in_ωB97M-V_eV": 2.09}, {"dissociative ionisation": "e⁻ + GeH3(NEtMe) → GeH2(NEtMe) + H⁺ + 2 e⁻", "eV": {"ωB97M-V": 16.78, "PBE0-D3(BJ)": 16.82, "r²SCAN-D4": 16.78, "B2GP-PLYP-D3(BJ)": 16.86, "CCSD(T)": 17.0}, "agreement": "They agree on its sign, and span 0.22 eV (1% of ωB97M-V's).", "of_which_eV": {"zero-point": -0.25, "spin–orbit": 0.0}, "dissociation_energy_of_GeH3(NEtMe)⁺_into_these_in_ωB97M-V_eV": 9.17}, {"dissociative attachment": "e⁻ + GeH3(NEtMe) → GeH2(NEtMe)⁻ + H", "eV": {"ωB97M-V": 1.77, "PBE0-D3(BJ)": 1.75, "r²SCAN-D4": 1.73, "B2GP-PLYP-D3(BJ)": 1.83, "CCSD(T)": 1.83}, "agreement": "They agree on its sign, and span 0.10 eV (6% of ωB97M-V's).", "of_which_eV": {"zero-point": -0.32, "spin–orbit": 0.0}}, {"dissociative attachment": "e⁻ + GeH3(NEtMe) → GeH2(NEtMe) + H⁻", "eV": {"ωB97M-V": 2.57, "PBE0-D3(BJ)": 2.6, "r²SCAN-D4": 2.49, "B2GP-PLYP-D3(BJ)": 2.77, "CCSD(T)": 2.67}, "agreement": "They agree on its sign, and span 0.28 eV (11% of ωB97M-V's).", "of_which_eV": {"zero-point": -0.25, "spin–orbit": 0.0}}, {"ion pair": "e⁻ + GeH3(NEtMe) → GeH2(NEtMe)⁺ + H⁻ + e⁻", "eV": {"ωB97M-V": 8.94, "PBE0-D3(BJ)": 9.02, "r²SCAN-D4": 8.96, "B2GP-PLYP-D3(BJ)": 9.06, "CCSD(T)": 8.97}, "agreement": "They agree on its sign, and span 0.12 eV (1% of ωB97M-V's).", "of_which_eV": {"zero-point": -0.18, "spin–orbit": 0.0}}]}, {"parts": [{"species": "GeH3", "name": "germyl radical", "spins": {"GeH3": "doublet", "GeH3⁺": "singlet", "GeH3⁻": "singlet"}, "in_ωB97M-V_eV": {"adiabatic ionisation energy": 7.9, "adiabatic electron affinity": 1.63}}, {"species": "NEtMe", "name": "ethylmethylaminyl radical", "spins": {"NEtMe": "doublet", "NEtMe⁺": "singlet", "NEtMe⁻": "singlet"}, "in_ωB97M-V_eV": {"adiabatic ionisation energy, to NEtMe⁺ (rearranged)": 5.19, "adiabatic electron affinity": 0.57}, "notes": ["NEtMe⁺ has 1 stretched or broken C–H bond (1.97 Å) and 1 new N–H contact at a bonding distance (1.02 Å).", "In the search's def2-SVP, the lowest form with the neutral's bonds is a triplet 3.6 eV higher, which may not be a minimum."]}], "thresholds": [{"bond dissociation energy at 0 K": "GeH3(NEtMe) → GeH3 + NEtMe", "eV": {"ωB97M-V": 2.94, "PBE0-D3(BJ)": 2.83, "r²SCAN-D4": 2.68, "B2GP-PLYP-D3(BJ)": 3.03, "CCSD(T)": 3.06}, "agreement": "They agree on its sign, and span 0.38 eV (13% of ωB97M-V's).", "of_which_eV": {"zero-point": -0.21, "spin–orbit": 0.0}}, {"dissociative ionisation": "e⁻ + GeH3(NEtMe) → GeH3⁺ + NEtMe + 2 e⁻", "eV": {"ωB97M-V": 10.84, "PBE0-D3(BJ)": 10.84, "r²SCAN-D4": 10.84, "B2GP-PLYP-D3(BJ)": 10.93, "CCSD(T)": 11.03}, "agreement": "They agree on its sign, and span 0.19 eV (2% of ωB97M-V's).", "of_which_eV": {"zero-point": -0.19, "spin–orbit": 0.0}, "dissociation_energy_of_GeH3(NEtMe)⁺_into_these_in_ωB97M-V_eV": 3.23}, {"dissociative ionisation": "e⁻ + GeH3(NEtMe) → GeH3 + NEtMe⁺ (rearranged) + 2 e⁻", "eV": {"ωB97M-V": 8.13, "PBE0-D3(BJ)": 8.11, "r²SCAN-D4": 8.05, "B2GP-PLYP-D3(BJ)": 8.2, "CCSD(T)": 8.28}, "agreement": "They agree on its sign, and span 0.23 eV (3% of ωB97M-V's).", "of_which_eV": {"zero-point": -0.08, "spin–orbit": 0.0}, "dissociation_energy_of_GeH3(NEtMe)⁺_into_these_in_ωB97M-V_eV": 0.52}, {"dissociative attachment": "e⁻ + GeH3(NEtMe) → GeH3⁻ + NEtMe", "eV": {"ωB97M-V": 1.31, "PBE0-D3(BJ)": 1.26, "r²SCAN-D4": 1.11, "B2GP-PLYP-D3(BJ)": 1.51, "CCSD(T)": 1.45}, "agreement": "They agree on its sign, and span 0.40 eV (31% of ωB97M-V's).", "of_which_eV": {"zero-point": -0.27, "spin–orbit": 0.0}}, {"dissociative attachment": "e⁻ + GeH3(NEtMe) → GeH3 + NEtMe⁻", "eV": {"ωB97M-V": 2.37, "PBE0-D3(BJ)": 2.34, "r²SCAN-D4": 2.18, "B2GP-PLYP-D3(BJ)": 2.46, "CCSD(T)": 2.43}, "agreement": "They agree on its sign, and span 0.28 eV (12% of ωB97M-V's).", "of_which_eV": {"zero-point": -0.29, "spin–orbit": 0.0}}, {"ion pair": "e⁻ + GeH3(NEtMe) → GeH3⁻ + NEtMe⁺ (rearranged) + e⁻", "eV": {"ωB97M-V": 6.5, "PBE0-D3(BJ)": 6.53, "r²SCAN-D4": 6.47, "B2GP-PLYP-D3(BJ)": 6.68, "CCSD(T)": 6.67}, "agreement": "They agree on its sign, and span 0.21 eV (3% of ωB97M-V's).", "of_which_eV": {"zero-point": -0.14, "spin–orbit": 0.0}}]}], "notes": ["In ωB97M-V the lowest dissociative ionisation here is e⁻ + GeH3(NEtMe) → GeH3 + NEtMe⁺ (rearranged) + 2 e⁻, at 8.13 eV. It's the lowest in the other methods too.", "Of the thresholds given, the lowest whose ion keeps its own bonds is e⁻ + GeH3(NEtMe) → GeH2(NEtMe)⁺ + H + 2 e⁻, at 9.70 eV.", "In ωB97M-V the lowest dissociative attachment here is e⁻ + GeH3(NEtMe) → GeH3⁻ + NEtMe, at 1.31 eV. It's the lowest in the other methods too."]}, "structures": [{"species": "GeH3(NEtMe)", "spin": "singlet", "in_ωB97X-D3(BJ)": {"parts": [{"part": "Ge", "count": 1, "Hirshfeld_charge_e": 0.33}, {"part": "H", "count": 2, "distances_Å": {"Ge–H": 1.537}, "Hirshfeld_charge_e": -0.06}, {"part": "H", "count": 1, "distances_Å": {"Ge–H": 1.55}, "Hirshfeld_charge_e": -0.08}, {"part": "NEtMe", "count": 1, "distances_Å": {"Ge–N": 1.838}, "Hirshfeld_charge_e": -0.13}], "angles_degrees": {"H–Ge–H": [109, 112], "H–Ge–N": [108, 112]}, "zero_point_energy_eV": 3.67, "atoms_Å": "Ge 0.000 0.000 0.000; H -1.371 -0.509 0.472; H 0.859 0.492 1.175; H -0.213 1.170 -0.993; C 3.119 -2.440 -1.163; C 2.273 -1.169 -1.128; N 0.879 -1.416 -0.773; C 0.128 -2.122 -1.800; H 3.059 -2.967 -0.198; H 2.789 -3.133 -1.952; H 4.175 -2.193 -1.362; H 2.701 -0.483 -0.378; H 2.351 -0.648 -2.108; H 0.532 -3.135 -1.962; H 0.135 -1.597 -2.780; H -0.921 -2.240 -1.487"}}, {"species": "GeH3(NEtMe)⁺", "spin": "doublet", "⟨S²⟩_in_ωB97M-V": 0.75, "starts_relaxed": {"by the learned potential": 24, "by DFT": 3}, "in_ωB97X-D3(BJ)": {"parts": [{"part": "Ge", "count": 1, "Hirshfeld_charge_e": 0.46, "Hirshfeld_spin": 0.02}, {"part": "H", "count": 3, "distances_Å": {"Ge–H": 1.524}, "Hirshfeld_charge_e": -0.01, "Hirshfeld_spin": 0.01}, {"part": "NEtMe", "count": 1, "distances_Å": {"Ge–N": 1.946}, "Hirshfeld_charge_e": 0.57, "Hirshfeld_spin": 0.95}], "angles_degrees": {"H–Ge–H": [115, 116], "H–Ge–N": [102, 103]}, "zero_point_energy_eV": 3.653, "atoms_Å": "Ge 0.000 0.000 0.000; H -1.324 -0.525 0.541; H 0.961 0.577 1.029; H -0.110 0.772 -1.310; C 3.197 -1.030 -1.044; C 2.260 -1.911 -0.200; N 0.883 -1.642 -0.560; C 0.207 -2.579 -1.419; H 3.080 -1.239 -2.117; H 3.017 0.041 -0.865; H 4.235 -1.252 -0.757; H 2.474 -2.979 -0.358; H 2.384 -1.671 0.868; H 0.065 -3.526 -0.865; H 0.844 -2.805 -2.292; H -0.768 -2.194 -1.745"}}], "run_times": ["ωB97X-D3(BJ) relaxations of a neutral species, with its vibrations, and its single points in four functionals and with spin–orbit coupling, and its ions at that structure, its Hartree–Fock orbitals and its dipole in small fields, in PySCF (16 atoms): 452 s on 8 vCPUs (AMD EPYC).", "CCSD(T) in a quadruple-zeta basis, in PySCF, 9 runs (15 to 16 atoms): 215 to 2,035 s each on 16 vCPUs (AMD EPYC, Intel Xeon).", "search over the ions' shapes, conformers and spins, with the learned potential OrbMol-v2, 4 runs (4 to 16 atoms): 16 to 121 s each on 4 vCPUs (AMD EPYC).", "ωB97X-D3(BJ) relaxations of a cation, with its vibrations, and its single points in four functionals and with spin–orbit coupling, in PySCF (16 atoms): 552 s on 8 vCPUs (Intel Xeon).", "ωB97X-D3(BJ) relaxations of an anion, in PySCF (16 atoms): 212 s on 8 vCPUs (AMD EPYC).", "ωB97X-D3(BJ) relaxations of a neutral species, with its vibrations, and its single points in four functionals and with spin–orbit coupling, and its ions at that structure, its Hartree–Fock orbitals and its dipole in small fields, in PySCF, 4 runs (1 to 15 atoms): 6 to 809 s each on 4 vCPUs (AMD EPYC).", "ωB97X-D3(BJ) relaxations of a cation, with its vibrations, and its single points in four functionals and with spin–orbit coupling, in PySCF, 4 runs (1 to 15 atoms): 4 to 533 s each on 4 vCPUs (AMD EPYC).", "ωB97X-D3(BJ) relaxations of an anion, with its vibrations, and its single points in four functionals and with spin–orbit coupling, in PySCF, 4 runs (1 to 15 atoms): 4 to 615 s each on 4 vCPUs (AMD EPYC).", "CCSD(T) in a quadruple-zeta basis, in PySCF, 6 runs (1 to 4 atoms): 4 to 35 s each on 4 vCPUs (AMD EPYC).", "CCSD(T) in a quadruple-zeta basis, in PySCF, 3 runs (12 atoms): 51 to 526 s each on 8 vCPUs (AMD EPYC)."]}